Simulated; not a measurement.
{"material": "amorphous Si₀.₆Mg₀.₄O₁.₁₆N₀.₂₉ on monolayer MoS₂", "family": "amorphous insulators on monolayer channels", "design": {"channel": "MoS2", "host": "Si", "guest": "Mg", "share": 0.4, "nitrogen": 0.2}, "what": "one periodic stack of amorphous Si₀.₆Mg₀.₄O₁.₁₆N₀.₂₉ and monolayer MoS₂, with two interfaces", "formula": "Mg22Mo12H8N16O68S24Si33", "method": "A stack is periodic, with one perfect trigonal prismatic sheet of 12 formula units between the two faces of a film of the insulator. The film was melted and quenched alone by the learned potential PET-MAD, with every mass set to 25 u, and four hydrogens on each face, which extra anions balance (two H₂O in an oxide). Restraints kept it within 21 Å, the anions apart, and each hydrogen on an anion near its face. That potential, with D3's dispersion, laid the sheet on the film and set the stack's height. Then r²SCAN+rVV10 relaxed its atoms for up to about eight steps at Γ, and r²SCAN at one other k-point lined up the sheet and the film's middle by the potentials at their atoms. The insulator's edges are medians over 6 cells of the glass alone, which PET-MAD quenched and r²SCAN relaxed. They are from PBE0 with 1/ε∞ of exact exchange, in one snapshot of PET-MAD's zero-point and 300 K vibrations. The sheet is cut from the 2H crystal, as r²SCAN+rVV10 relaxes that. Its edges are the free sheet's in HSE06, each moved as spin–orbit coupling moves r²SCAN's. The code is our DFT code, but for the crystal, the spin–orbit shifts and the glass's ε∞, which are VASP's.", "check_against_measurements": {"summary": "This method failed its check, against 20 barriers for holes by photoemission on MoS₂ and WS₂ of one or more layers. A change of insulator was 1.31 eV off (root mean square), where 0.5 was allowed and predicting no change gives 1.28. The values were 1.0 eV off, and the worst, one each of TiO₂ and ZnO, 2.5 eV. Three changes of channel on silica were 0.95 eV off, against 0.57. Six conduction edges by internal photoemission were from 0.4 eV too low to 1.4 eV too high. These figures are from before hydrogen was tethered to the anions in the melt. The channel's gap, which the barrier for electrons subtracts, is unchecked, as are the density, the permittivity and the bonds.", "properties": {}}, "caveats": ["The barriers rest on the dipoles of the film's faces, which the potential and the assumed amount of hydrogen set, and the standard errors leave that out. The potential feels no long-range field, and nothing keeps a film unpolarised. So a stack's barriers are for the film's middle, between faces whose own can differ by 2 eV. An insulator that is grown on a sheet may meet it quite differently, and its screening of the sheet's gap isn't included.", "A stack has a gap if r²SCAN gives it over 0.3 eV at its one k-point. The others are averaged in, and the mean is unsound if they are the majority.", "By our own rule, a cell is partly crystallised if its cations' strongest Bragg peak is over half a perfect crystal's. Glassy ones have 0.15 to 0.4 of it, and some lie between.", "The hybrid's gaps of these glasses can miss those of real films by about 2 eV either way. Silica's is 9.9 eV against a measured 8.9 (Afanas'ev and Stesmans, 2000).", "The quick quench leaves defects in some films, such as molecules of water, or silicon with under four anions."], "against_photoemission": "This very pair wasn't compared. In the check's SiO₂ on monolayer MoS₂, the insulator's conduction edge over the channel's valence edge is 1.41 eV above one group's measured value. In the check's SiO₂ on multilayer MoS₂, the insulator's conduction edge over the channel's valence edge is 0.97 eV above one group's measured value. Nitrogen moves the valence edge, and this design may miss by another amount.", "this_stack": {"electron_barrier_ev": 2.337, "hole_barrier_ev": 2.007, "r2scan_gap_at_one_k_point_ev": 1.757}, "mean_of_all_stacks": {"electron_barrier_ev": 2.401, "hole_barrier_ev": 1.954, "percent_with_a_gap": 93.75}, "partly_crystallised": false, "strongest_bragg_peak_of_the_cations": 0.186, "closest_pair_across_without_hydrogen": {"atoms": "S–O", "angstrom": 3.03}, "hydrogens_on_no_anion": 0, "oxygens_with_two_or_more_hydrogens": 0, "silicons_with_under_four_anions": 0, "quench_ps": 14.7, "structure_from_learned_potential": {"lattice_angstrom": [[11.0, 0.0, 0.0], [-5.5, 9.526, 0.0], [0.0, 0.0, 26.914]], "sites_fractional": [["Mo", 0.1679, 0.6911, 0.0519], ["S", 0.8369, 0.3596, 0.9949], ["S", 0.8352, 0.3592, 0.1106], ["Mo", 0.3356, 0.0256, 0.0517], ["S", 0.0015, 0.6925, 0.995], ["S", 0.0027, 0.6923, 0.1102], ["Mo", 0.1682, 0.192, 0.0532], ["S", 0.8363, 0.8595, 0.9951], ["S", 0.8347, 0.8585, 0.1107], ["Mo", 0.3345, 0.5248, 0.0524], ["S", 0.0018, 0.1919, 0.9955], ["S", 0.0013, 0.1919, 0.111], ["Mo", 0.5021, 0.8582, 0.0518], ["S", 0.1675, 0.5239, 0.9946], ["S", 0.1687, 0.5265, 0.1103], ["Mo", 0.5024, 0.3606, 0.0515], ["S", 0.1674, 0.0253, 0.995], ["S", 0.1704, 0.0256, 0.1104], ["Mo", 0.6696, 0.6925, 0.0523], ["S", 0.3328, 0.3574, 0.9948], ["S", 0.3363, 0.3598, 0.1106], ["Mo", 0.8353, 0.0246, 0.0529], ["S", 0.5021, 0.6909, 0.9944], ["S", 0.502, 0.6922, 0.1096], ["Mo", 0.6698, 0.1927, 0.0522], ["S", 0.335, 0.858, 0.9939], ["S", 0.3349, 0.8582, 0.1086], ["Mo", 0.8359, 0.5257, 0.0526], ["S", 0.5031, 0.193, 0.9939], ["S", 0.503, 0.1959, 0.1084], ["Mo", 0.0014, 0.8585, 0.053], ["S", 0.6704, 0.5269, 0.9944], ["S", 0.6686, 0.526, 0.1099], ["Mo", 0.002, 0.3588, 0.053], ["S", 0.6702, 0.0255, 0.9946], ["S", 0.6677, 0.0249, 0.1102], ["Mg", 0.632, 0.3521, 0.7344], ["O", 0.4623, 0.0458, 0.1955], ["N", 0.9884, 0.2632, 0.2539], ["N", 0.261, 0.4327, 0.6483], ["O", 0.4375, 0.4561, 0.2772], ["Si", 0.3993, 0.0493, 0.7496], ["Mg", 0.1572, 0.3926, 0.5337], ["Si", 0.3531, 0.5971, 0.429], ["Si", 0.1183, 0.2786, 0.6657], ["Mg", 0.3605, 0.6348, 0.6728], ["Si", 0.3372, 0.3636, 0.3785], ["N", 0.329, 0.0011, 0.6048], ["N", 0.6918, 0.8204, 0.64], ["Si", 0.8098, 0.4423, 0.6545], ["O", 0.1279, 0.9751, 0.2362], ["O", 0.3774, 0.6983, 0.3067], ["O", 0.7289, 0.2909, 0.683], ["Mg", 0.3508, 0.1436, 0.66], ["N", 0.4557, 0.8327, 0.6385], ["O", 0.1991, 0.0073, 0.3809], ["Si", 0.8167, 0.1378, 0.2658], ["O", 0.1865, 0.7422, 0.6439], ["O", 0.3812, 0.3826, 0.8885], ["O", 0.7125, 0.981, 0.7184], ["O", 0.7171, 0.1988, 0.242], ["Si", 0.5744, 0.8964, 0.4239], ["O", 0.2895, 0.3267, 0.5545], ["O", 0.2077, 0.6235, 0.7216], ["Si", 0.5458, 0.1338, 0.2431], ["O", 0.2286, 0.8165, 0.3285], ["O", 0.0397, 0.4282, 0.7844], ["O", 0.598, 0.6408, 0.8155], ["O", 0.0158, 0.5346, 0.4872], ["N", 0.7542, 0.2757, 0.4977], ["O", 0.9483, 0.01, 0.338], ["O", 0.9071, 0.9706, 0.5789], ["Mg", 0.3366, 0.2395, 0.4952], ["O", 0.28, 0.2557, 0.426], ["O", 0.8262, 0.1558, 0.7874], ["O", 0.2454, 0.0387, 0.5083], ["Si", 0.3386, 0.7727, 0.3505], ["N", 0.7594, 0.099, 0.328], ["O", 0.9729, 0.7986, 0.8163], ["Si", 0.0957, 0.6516, 0.6899], ["Si", 0.3596, 0.6904, 0.2436], ["O", 0.5057, 0.2538, 0.2569], ["Mg", 0.851, 0.1658, 0.4725], ["O", 0.7904, 0.7764, 0.7288], ["O", 0.2744, 0.5149, 0.4775], ["Si", 0.5197, 0.3763, 0.2944], ["Mg", 0.8024, 0.1593, 0.673], ["N", 0.7348, 0.4597, 0.7967], ["N", 0.3325, 0.5889, 0.8026], ["Si", 0.6701, 0.0214, 0.7739], ["Si", 0.5892, 0.0589, 0.3388], ["Mg", 0.1631, 0.8774, 0.4628], ["Mg", 0.9568, 0.9335, 0.2724], ["O", 0.9357, 0.1444, 0.412], ["O", 0.4568, 0.3291, 0.6284], ["Si", 0.112, 0.8486, 0.3578], ["O", 0.9934, 0.6718, 0.5609], ["O", 0.1477, 0.6932, 0.8068], ["O", 0.9897, 0.6233, 0.2318], ["O", 0.5674, 0.8181, 0.5499], ["Mg", 0.1026, 0.132, 0.384], ["Si", 0.3213, 0.3369, 0.6148], ["O", 0.473, 0.752, 0.4526], ["Si", 0.1862, 0.5826, 0.7827], ["Mg", 0.767, 0.3842, 0.3502], ["Mg", 0.2804, 0.3968, 0.836], ["O", 0.765, 0.6842, 0.5717], ["O", 0.5253, 0.709, 0.7268], ["Si", 0.6012, 0.8887, 0.6036], ["Mg", 0.0332, 0.5638, 0.3917], ["Mg", 0.2164, 0.3626, 0.2732], ["O", 0.2323, 0.5285, 0.24], ["O", 0.9781, 0.2185, 0.6287], ["O", 0.9279, 0.8033, 0.6469], ["O", 0.7692, 0.5473, 0.6882], ["Si", 0.8413, 0.4431, 0.4755], ["Si", 0.3396, 0.8869, 0.6428], ["O", 0.523, 0.7393, 0.2269], ["O", 0.5962, 0.1956, 0.3625], ["O", 0.555, 0.0728, 0.7682], ["Si", 0.6818, 0.8127, 0.2529], ["O", 0.2561, 0.6506, 0.3942], ["O", 0.5013, 0.0784, 0.5316], ["Si", 0.679, 0.8189, 0.702], ["O", 0.496, 0.0194, 0.2884], ["N", 0.2521, 0.9675, 0.7859], ["Mg", 0.7784, 0.6647, 0.8088], ["Si", 0.3235, 0.975, 0.5439], ["O", 0.7816, 0.986, 0.2403], ["Si", 0.8819, 0.7178, 0.6988], ["Si", 0.8361, 0.0337, 0.3684], ["Mg", 0.5078, 0.6217, 0.3251], ["O", 0.0042, 0.8051, 0.312], ["O", 0.8413, 0.4431, 0.4161], ["Mg", 0.4092, 0.1551, 0.3901], ["N", 0.4252, 0.5342, 0.3903], ["N", 0.7259, 0.072, 0.5998], ["Mg", 0.1568, 0.8168, 0.2523], ["O", 0.9757, 0.5045, 0.6675], ["O", 0.1891, 0.1825, 0.648], ["Si", 0.0978, 0.8024, 0.7864], ["Si", 0.5056, 0.6977, 0.7917], ["O", 0.7162, 0.9062, 0.4036], ["O", 0.0205, 0.2451, 0.7166], ["O", 0.7916, 0.7586, 0.24], ["Mg", 0.0281, 0.4745, 0.261], ["O", 0.6273, 0.0391, 0.4563], ["Si", 0.0005, 0.2631, 0.7781], ["O", 0.4396, 0.3122, 0.349], ["Si", 0.8242, 0.8194, 0.6073], ["O", 0.1854, 0.5691, 0.5609], ["Mg", 0.6777, 0.2247, 0.5742], ["O", 0.6614, 0.7974, 0.3116], ["O", 0.1069, 0.2426, 0.8107], ["N", 0.7685, 0.4309, 0.595], ["Mg", 0.3801, 0.7084, 0.5266], ["N", 0.4827, 0.913, 0.3756], ["O", 0.0612, 0.7529, 0.4072], ["O", 0.9594, 0.5003, 0.3242], ["O", 0.4888, 0.2046, 0.455], ["O", 0.3064, 0.7927, 0.2252], ["O", 0.2007, 0.305, 0.3425], ["O", 0.9671, 0.2055, 0.5318], ["O", 0.7765, 0.5318, 0.5015], ["O", 0.5911, 0.8734, 0.8032], ["N", 0.0278, 0.7318, 0.7264], ["O", 0.3527, 0.9604, 0.6981], ["O", 0.4362, 0.2044, 0.7312], ["N", 0.2522, 0.8076, 0.5157], ["Si", 0.8202, 0.5753, 0.5597], ["O", 0.6834, 0.4772, 0.3077], ["Si", 0.1121, 0.6468, 0.5345], ["Si", 0.8924, 0.1119, 0.5813], ["Mg", 0.8492, 0.6338, 0.2775], ["Si", 0.5889, 0.1569, 0.4807], ["H", 0.9797, 0.6278, 0.1961], ["H", 0.9957, 0.2563, 0.216], ["H", 0.4069, 0.9423, 0.2032], ["H", 0.1554, 0.0163, 0.2036], ["H", 0.4662, 0.4668, 0.8968], ["H", 0.2398, 0.0345, 0.8086], ["H", 0.8251, 0.4554, 0.7994], ["H", 0.6782, 0.4041, 0.8268]]}, "structure_after_r2scan": {"lattice_angstrom": [[11.0, 0.0, 0.0], [-5.5, 9.526, 0.0], [0.0, 0.0, 26.914]], "sites_fractional": [["Mo", 0.1285, 0.7226, 0.0469], ["S", 0.7953, 0.3896, 0.9894], ["S", 0.7952, 0.3892, 0.1056], ["Mo", 0.2959, 0.0567, 0.0471], ["S", 0.9615, 0.7229, 0.9893], ["S", 0.9624, 0.7225, 0.1055], ["Mo", 0.1292, 0.2233, 0.0474], ["S", 0.7958, 0.8892, 0.9893], ["S", 0.7951, 0.8894, 0.1055], ["Mo", 0.2953, 0.5561, 0.0472], ["S", 0.9625, 0.2231, 0.9893], ["S", 0.9621, 0.2227, 0.1054], ["Mo", 0.4622, 0.8896, 0.047], ["S", 0.1284, 0.5557, 0.9891], ["S", 0.1287, 0.5564, 0.1054], ["Mo", 0.4622, 0.3897, 0.0469], ["S", 0.1286, 0.0562, 0.9893], ["S", 0.1296, 0.0568, 0.1054], ["Mo", 0.6287, 0.7229, 0.0473], ["S", 0.2953, 0.3896, 0.989], ["S", 0.296, 0.3899, 0.1053], ["Mo", 0.7957, 0.0559, 0.0471], ["S", 0.4621, 0.7226, 0.9891], ["S", 0.4616, 0.7229, 0.1051], ["Mo", 0.6287, 0.2226, 0.0473], ["S", 0.2954, 0.8896, 0.9889], ["S", 0.2945, 0.889, 0.1046], ["Mo", 0.7953, 0.5561, 0.0475], ["S", 0.4627, 0.223, 0.9889], ["S", 0.4622, 0.224, 0.1049], ["Mo", 0.9621, 0.8895, 0.0476], ["S", 0.6293, 0.5565, 0.9892], ["S", 0.6283, 0.556, 0.1054], ["Mo", 0.9621, 0.3895, 0.0474], ["S", 0.6291, 0.0562, 0.989], ["S", 0.6297, 0.0557, 0.1049], ["Mg", 0.6409, 0.2973, 0.7471], ["O", 0.4634, 0.0543, 0.1947], ["N", 0.9932, 0.2618, 0.255], ["N", 0.2726, 0.4206, 0.6496], ["O", 0.4431, 0.4558, 0.278], ["Si", 0.4048, 0.0288, 0.7517], ["Mg", 0.1634, 0.382, 0.5335], ["Si", 0.3604, 0.5958, 0.4299], ["Si", 0.1282, 0.2676, 0.6661], ["Mg", 0.3743, 0.621, 0.6753], ["Si", 0.3444, 0.3631, 0.3801], ["N", 0.3434, 0.9886, 0.6096], ["N", 0.7087, 0.8144, 0.6426], ["Si", 0.8192, 0.4339, 0.6591], ["O", 0.138, 0.9762, 0.2375], ["O", 0.3847, 0.6987, 0.3064], ["O", 0.7394, 0.2801, 0.687], ["Mg", 0.3626, 0.1364, 0.6605], ["N", 0.4669, 0.816, 0.6399], ["O", 0.2078, 0.0126, 0.376], ["Si", 0.8206, 0.1362, 0.2657], ["O", 0.1966, 0.7249, 0.6457], ["O", 0.4339, 0.342, 0.8629], ["O", 0.7215, 0.9699, 0.7206], ["O", 0.7209, 0.1967, 0.2414], ["Si", 0.5804, 0.894, 0.424], ["O", 0.2933, 0.3162, 0.5543], ["O", 0.2197, 0.6072, 0.724], ["Si", 0.5505, 0.1351, 0.2432], ["O", 0.2333, 0.8125, 0.3286], ["O", 0.053, 0.4107, 0.7868], ["O", 0.6191, 0.6413, 0.8192], ["O", 0.025, 0.5286, 0.4899], ["N", 0.7605, 0.2702, 0.4994], ["O", 0.9544, 0.0111, 0.3378], ["O", 0.9199, 0.9641, 0.5798], ["Mg", 0.3414, 0.2271, 0.4967], ["O", 0.288, 0.2529, 0.427], ["O", 0.838, 0.1424, 0.7898], ["O", 0.2514, 0.0264, 0.5127], ["Si", 0.3447, 0.7707, 0.3508], ["N", 0.7636, 0.097, 0.3277], ["O", 0.986, 0.7787, 0.8205], ["Si", 0.1081, 0.6369, 0.6927], ["Si", 0.3668, 0.6898, 0.243], ["O", 0.5134, 0.2564, 0.2577], ["Mg", 0.8555, 0.1591, 0.4736], ["O", 0.8098, 0.7735, 0.7312], ["O", 0.2806, 0.5111, 0.4779], ["Si", 0.5261, 0.3769, 0.2956], ["Mg", 0.8156, 0.1507, 0.6745], ["N", 0.7418, 0.4394, 0.8027], ["N", 0.3467, 0.5697, 0.8037], ["Si", 0.6806, 0.0109, 0.7759], ["Si", 0.5937, 0.0585, 0.3388], ["Mg", 0.1578, 0.857, 0.4711], ["Mg", 0.9651, 0.9334, 0.2732], ["O", 0.9403, 0.1428, 0.4123], ["O", 0.464, 0.314, 0.6247], ["Si", 0.1206, 0.8503, 0.3582], ["O", 0.0053, 0.6621, 0.5647], ["O", 0.1597, 0.6736, 0.8098], ["O", 0.9971, 0.6234, 0.2327], ["O", 0.5808, 0.8074, 0.5516], ["Mg", 0.1087, 0.1315, 0.3841], ["Si", 0.3286, 0.3248, 0.6144], ["O", 0.4799, 0.7507, 0.4532], ["Si", 0.1995, 0.5647, 0.785], ["Mg", 0.7725, 0.3849, 0.3528], ["Mg", 0.304, 0.3699, 0.8277], ["O", 0.7821, 0.6784, 0.5762], ["O", 0.5412, 0.6961, 0.7291], ["Si", 0.6137, 0.8769, 0.6056], ["Mg", 0.0406, 0.5645, 0.393], ["Mg", 0.2222, 0.3629, 0.2749], ["O", 0.2378, 0.5282, 0.2405], ["O", 0.9899, 0.2122, 0.6286], ["O", 0.9517, 0.808, 0.65], ["O", 0.789, 0.5492, 0.6887], ["Si", 0.8501, 0.4386, 0.4782], ["Si", 0.3505, 0.8694, 0.6462], ["O", 0.5292, 0.7354, 0.2262], ["O", 0.6017, 0.1948, 0.3633], ["O", 0.5735, 0.0748, 0.7699], ["Si", 0.6887, 0.8119, 0.2522], ["O", 0.2632, 0.649, 0.3945], ["O", 0.509, 0.0719, 0.534], ["Si", 0.694, 0.8094, 0.7046], ["O", 0.5005, 0.0198, 0.2882], ["N", 0.2661, 0.9489, 0.7908], ["Mg", 0.7917, 0.6487, 0.8104], ["Si", 0.3332, 0.9651, 0.5481], ["O", 0.7846, 0.9853, 0.2395], ["Si", 0.9024, 0.7158, 0.7008], ["Si", 0.8416, 0.0335, 0.3682], ["Mg", 0.5156, 0.6217, 0.3255], ["O", 0.0092, 0.8031, 0.3132], ["O", 0.8499, 0.4434, 0.4187], ["Mg", 0.4137, 0.1534, 0.3915], ["N", 0.4335, 0.5343, 0.3911], ["N", 0.7356, 0.0615, 0.6016], ["Mg", 0.1666, 0.8171, 0.2522], ["O", 0.985, 0.4893, 0.6716], ["O", 0.1969, 0.1698, 0.6479], ["Si", 0.111, 0.7843, 0.79], ["Si", 0.519, 0.686, 0.7938], ["O", 0.7219, 0.9042, 0.403], ["O", 0.0279, 0.2304, 0.7169], ["O", 0.8008, 0.7602, 0.2396], ["Mg", 0.0342, 0.4736, 0.2628], ["O", 0.633, 0.0347, 0.4573], ["Si", 0.0122, 0.2464, 0.7788], ["O", 0.4464, 0.312, 0.35], ["Si", 0.843, 0.816, 0.6106], ["O", 0.1948, 0.5555, 0.5636], ["Mg", 0.6838, 0.2143, 0.5777], ["O", 0.6687, 0.7966, 0.3108], ["O", 0.1193, 0.2208, 0.8089], ["N", 0.7803, 0.4206, 0.5989], ["Mg", 0.3908, 0.6985, 0.5303], ["N", 0.4885, 0.9114, 0.3757], ["O", 0.0743, 0.7581, 0.4089], ["O", 0.9646, 0.4992, 0.3258], ["O", 0.4932, 0.1967, 0.4569], ["O", 0.316, 0.7937, 0.2238], ["O", 0.2076, 0.3066, 0.3442], ["O", 0.9732, 0.1952, 0.5318], ["O", 0.7876, 0.5272, 0.5055], ["O", 0.5929, 0.8627, 0.8043], ["N", 0.0448, 0.7225, 0.729], ["O", 0.3639, 0.9287, 0.7038], ["O", 0.4399, 0.1811, 0.7308], ["N", 0.2624, 0.7972, 0.5203], ["Si", 0.8319, 0.5655, 0.5641], ["O", 0.6897, 0.4784, 0.3094], ["Si", 0.1229, 0.6358, 0.5385], ["Si", 0.9019, 0.1036, 0.5821], ["Mg", 0.8554, 0.6338, 0.2785], ["Si", 0.5951, 0.1515, 0.483], ["H", 0.9847, 0.6245, 0.1971], ["H", 0.0026, 0.256, 0.2171], ["H", 0.4146, 0.9505, 0.1997], ["H", 0.1743, 0.026, 0.2068], ["H", 0.5165, 0.4327, 0.8674], ["H", 0.2636, 0.0104, 0.8185], ["H", 0.8314, 0.437, 0.8105], ["H", 0.6775, 0.3919, 0.8325]]}, "definitions": "The barrier for holes is the channel's valence edge less the insulator's, and that for electrons is the insulator's conduction edge less the channel's. By our own rule, the glass's valence edge passes over one filled level for every 20 anions, which in oxides usually puts it 0.2 to 0.7 eV under the highest, and with nitrogen can put it further. Its conduction edge passes over up to as many empty levels that are spread over fewer than ten atoms.", "run_times": ["r²SCAN and HSE06 on the channel in our DFT code, 2 runs (3 to 12 atoms): 8 to 30 s each on 16 vCPUs (AMD EPYC, Intel Xeon).", "melt, quench and vibrations of the glass with PET-MAD, 6 runs (123 atoms): 1,501 to 3,233 s each on 4 vCPUs (AMD EPYC, Intel Xeon).", "r²SCAN relaxation of the glass in our DFT code, 6 runs (123 atoms): 155 to 397 s each on 16 vCPUs (AMD EPYC).", "levels of the glass in our DFT code, once with HSE06 and twice with dielectric-dependent PBE0, 6 runs (123 atoms): 202 to 464 s each on 16 vCPUs (AMD EPYC, Intel Xeon).", "melt and quench of the film with PET-MAD, 16 runs (147 atoms): 1,793 to 3,289 s each on 4 vCPUs (AMD EPYC).", "relaxation of the sheet on the film with PET-MAD and D3, 16 runs (183 atoms): 281 to 865 s each on 4 vCPUs (AMD EPYC, Intel Xeon).", "r²SCAN+rVV10 relaxation of the stack in our DFT code, 16 runs (183 atoms): 48 to 114 s each on 16 vCPUs (AMD EPYC)."]}